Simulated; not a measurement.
{"formula": "Cu6Zn3As4S12", "space_group": "R3", "property": "elastic stiffness", "method": {"name": "r²SCAN, from the stresses under strains of about 1% with the atoms relaxed, at 0 K", "program": "dft", "known_error": "In our tests of r²SCAN on semiconductors and insulators without moments, the bulk modulus was typically 6% from the measured one (167 crystals), and the shear modulus 4%, mostly too high (57)."}, "notes": ["The constants are the independent ones, in Voigt's notation, with x along a and y in the plane of a and b.", "The first three moduli are a polycrystal's, as Hill's means of Reuss's and Voigt's bounds, and they give the sound speeds and the Debye temperature. The hydrostatic bulk modulus is a single crystal's, in the limit of zero pressure. The minimum conductivity is Cahill's estimate of what vibrations alone would carry in the same solid fully disordered, at high temperature, and isn't the crystal's.", "An elastically stable crystal can still have unstable vibrations.", "The remaining notes are on the crystal's structure and ground state.", "r²SCAN puts Cu's and Ag's filled d levels too high, so such a compound's gap is typically 0.6 to 1.1 eV too narrow, and can close."], "structure": {"cell": {"a": 13.43, "c": 9.141}, "sites": [["Cu", "9b", 0.037, 0.592, 0], ["Cu", "9b", 0.0526, 0.1674, 0.6776], ["Zn", "9b", 0.1067, 0.3584, 0.9963], ["As", "3a", 0, 0, 0.3121], ["As", "9b", 0.1629, 0.1168, 0.9969], ["S", "9b", 0.0311, 0.5977, 0.7501], ["S", "9b", 0.0453, 0.1694, 0.4274], ["S", "9b", 0.1052, 0.3551, 0.7393], ["S", "9b", 0.1921, 0.1317, 0.7541]], "relaxed_in": "r²SCAN", "starting_structure": "a calculated one from the Materials Cloud three-dimensional crystals database, as copied in the data set Massive Atomic Diversity"}, "values": {"bulk_modulus_GPa": 69.1, "shear_modulus_GPa": 31.6, "young_modulus_GPa": 82.3, "poisson_ratio": 0.3, "elastically_stable": true, "elastic_constants_GPa": {"C11": 118, "C12": 49.0, "C13": 40.4, "C33": 127, "C44": 28.2, "C14": -7.8, "C15": 7.4}, "density_g_per_cm3": 4.4, "hydrostatic_bulk_modulus_GPa": 69.1, "bulk_modulus_bounds_GPa": [69.1, 69.1], "shear_modulus_bounds_GPa": [29.5, 33.7], "universal_anisotropy_index": 0.71, "bulk_over_shear_modulus": 2.19, "young_moduli_along_x_y_z_GPa": [84.9, 84.9, 107], "linear_compressibilities_along_x_y_z_per_TPa": [4.82, 4.82, 4.82], "longitudinal_sound_speed_km_per_s": 5.03, "transverse_sound_speed_km_per_s": 2.68, "mean_sound_speed_km_per_s": 2.99, "debye_temperature_K": 334, "minimum_lattice_thermal_conductivity_W_per_m_K": 0.81}, "measured": ["Measured: density 4.3 g/cm³ (nowackiite, single crystal, calculated from cell, X-ray).", "Measured: density 4.38 g/cm³ (hexagonal, calculated from X-ray cell)."], "ground_state": {"method": "r²SCAN", "program": "dft", "energy_above_hull_meV_per_atom": 32, "magnetic_order": "none"}, "run_times": {"this_property": ["r²SCAN relaxation in a fixed cell for the elastic constants, 5 runs (25 atoms, 54 k-points): from 42 s (4 steps) to 1.8 min (5 steps) on 16 vCPUs (AMD EPYC), summing to 7.4 min."]}}